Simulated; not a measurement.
{"material": "amorphous SiO₂/largely crystalline HfO₂ with an oxide layer of 50% Na and 50% Nb", "family": "dipole layers between amorphous silica and largely crystalline hafnia", "design": {"dopant": "Na", "codopant": "Nb", "share": 50}, "added_cations_1e14_per_cm2": {"Na": 3.63, "Nb": 3.63}, "method": "Learned potentials made this structure. NEP89 quenched the two films, and PET-MAD relaxed them, and then, with every mass set to 25 u, melted the middle of the stack at 5000 K, held it at 3200 K for 4.5 ps, cooled it to 1400 K in 9 ps and then to 100 K, and relaxed it. r²SCAN at 500 eV (PAW, Γ point, dipole correction) then relaxed it for up to 12 steps, towards 0.12 eV/Å. Atoms tagged 0 stayed where the potentials put them, and those tagged 2 moved as one body. The undoped stacks' and crystalline oxides' values were calculated beforehand in the DFT code, with the same PAW files. A threshold shift is the vacuum step of a blank, which is the same stack with a layer of HfO₂, less this stack's.", "check_against_measurements": "This method missed its check: for six elements, differences between mean shifts were 0.32 V off, where 0.25 was allowed and predicting no change gives 0.44. That supports a large change's direction, and not its size. The other quantities are unchecked. No measured shift was compared for Na. No measured shift was compared for Nb.", "limits": "There is no silicon channel, gate metal or fixed charge, and the layer was put at the interface by hand. The potentials have no explicit long-range electrostatics. PET-MAD's energies favour large dipoles more than r²SCAN's do, so it probably exaggerates differences between layers. The slab's free faces can set its gap. The melt's height is fixed by an assumed volume for each oxide, which the added thickness mostly repeats.", "note": "This is one small glass. Its step scatters from glass to glass by 0.6 to 1.2 V, depending on the layer, so only the mean of many is a prediction. A state's shares are as the DFT code divides it among the atoms, and another division would give other shares.", "zero_of_the_shifts": "The blank only adds HfO₂ to HfO₂, which should shift nothing, yet its vacuum step lies 0.26 ± 0.05 V from that of the stack with no layer, for an unknown cause. So the zero of these shifts is unsure by about that much, and those from the blank were mostly more negative than the measured ones.", "threshold_shift_of_all_cells_V": {"mean": -1.181, "standard_error": 0.086, "cells": 126, "mean_from_the_stack_with_no_layer": -0.92}, "r2SCAN": {"vacuum_step_hafnia_less_silica_eV": 2.561, "slab_gap_eV": 1.724, "highest_filled_state_shares": {"O": 0.96, "Si": 0.0, "Hf": 0.04, "Nb": 0.0, "Na": 0.0}, "lowest_empty_state_shares": {"O": 0.67, "Si": 0.29, "Hf": 0.0, "Nb": 0.0, "Na": 0.04}, "threshold_shift_V": -3.568, "largest_force_left_eV_per_angstrom": 0.184, "dopants": {"Na": {"effective_coordination_number": 3.57, "oxygen_bond_angstrom": 2.322, "share_of_its_oxygens_on_Si": 0.71, "share_of_its_oxygens_on_Hf": 0.43}, "Nb": {"effective_coordination_number": 4.43, "oxygen_bond_angstrom": 1.906, "share_of_its_oxygens_on_Si": 0.17, "share_of_its_oxygens_on_Hf": 0.83}}, "Si_O_Si_bridges": 44, "oxygens_on_one_Si": 8, "O_O_bonds": 0}, "structure_from_the_learned_potentials": {"cell_angstrom": [10.5, 10.5, 29.0], "elements": "O Si O Si O O O O O O Si O Si O O O O Si O Si O O O Si O O Si O O O O Si Si Si O O Si O Si O O O O O O O Si Si Si O Si O Si Si O Si O O O O Si O Si Si O O O O O O Si O O Hf O O Hf Hf Hf Hf O Hf O O Hf O Hf Hf Hf Hf O Hf O O O Hf O O Hf Hf O O O O O O O O O O O Hf Hf O O O O O Hf O Hf Hf O Hf Hf O O O Hf O O O O O O O Hf O O O O O O O O Nb O Na O O Na Nb Na Na O O O Nb O O Nb O O O", "tags": "01110011101001001010010001100110000011100011000111010000011110111111101121121222211212222111122112211222212212121121222121121112222112111112121111111111111111111111", "positions_angstrom": [[3.092, 1.121, 7.64], [0.65, 8.059, 11.73], [5.519, 5.67, 9.47], [6.067, 9.437, 10.972], [2.183, 6.984, 5.849], [3.866, 6.94, 7.89], [1.735, 2.146, 9.686], [0.094, 6.998, 10.582], [6.562, 0.47, 11.006], [9.058, 6.115, 8.558], [2.922, 9.8, 10.893], [5.565, 9.463, 7.482], [1.804, 0.98, 8.606], [2.642, 5.667, 12.946], [3.583, 2.873, 5.826], [0.832, 9.074, 6.488], [8.588, 2.288, 10.457], [8.568, 6.41, 7.048], [2.105, 10.086, 9.458], [7.041, 9.083, 8.044], [3.903, 4.361, 8.123], [10.272, 4.428, 9.654], [1.005, 6.893, 8.161], [4.42, 4.039, 6.609], [9.868, 6.897, 6.159], [2.182, 8.913, 15.899], [7.967, 1.63, 13.788], [9.535, 0.22, 5.48], [8.294, 2.97, 8.109], [0.535, 1.68, 11.967], [4.459, 9.412, 10.509], [8.001, 0.454, 6.012], [0.483, 0.132, 6.214], [3.167, 1.306, 6.035], [6.786, 10.088, 5.274], [8.024, 4.979, 6.425], [3.33, 4.917, 11.787], [7.215, 2.531, 12.622], [7.098, 1.985, 11.114], [7.524, 7.674, 7.29], [7.779, 2.079, 5.834], [0.487, 0.898, 7.661], [6.891, 8.828, 9.633], [9.952, 5.657, 15.054], [7.997, 10.326, 7.542], [5.934, 3.531, 6.816], [3.774, 6.914, 6.245], [8.758, 3.658, 9.594], [1.973, 2.033, 11.301], [2.22, 8.495, 11.544], [7.532, 3.424, 6.758], [2.681, 3.38, 11.758], [3.947, 5.738, 8.996], [5.308, 9.598, 5.885], [4.627, 8.132, 5.534], [0.841, 7.464, 6.637], [4.285, 0.281, 5.468], [8.789, 0.524, 12.869], [6.344, 8.51, 12.231], [10.377, 9.495, 11.54], [10.331, 0.307, 12.538], [4.343, 5.45, 5.781], [0.009, 6.062, 9.264], [6.032, 4.509, 10.519], [7.69, 4.734, 10.379], [0.306, 7.344, 13.118], [5.992, 2.892, 10.281], [2.972, 5.647, 10.263], [0.708, 10.416, 13.84], [1.712, 0.873, 5.403], [9.662, 7.026, 14.304], [3.361, 4.366, 15.629], [3.788, 3.194, 21.719], [5.922, 1.787, 16.13], [3.938, 8.378, 17.814], [8.988, 8.44, 23.673], [1.237, 0.457, 18.841], [10.285, 3.189, 23.302], [2.374, 8.441, 22.201], [5.037, 3.189, 23.303], [6.509, 10.189, 21.911], [2.648, 2.686, 16.615], [4.76, 3.069, 17.426], [9.037, 6.688, 21.716], [8.785, 8.584, 17.264], [8.988, 1.442, 23.673], [10.285, 6.688, 23.301], [10.286, 10.188, 23.302], [7.622, 1.439, 22.198], [4.046, 9.93, 19.616], [2.151, 9.105, 19.808], [4.092, 2.902, 19.524], [9.239, 6.778, 17.693], [9.037, 10.188, 21.716], [3.739, 8.442, 23.677], [10.388, 5.248, 17.174], [7.952, 9.329, 18.854], [3.739, 4.946, 23.677], [2.373, 4.942, 22.202], [4.045, 9.824, 16.298], [7.591, 1.652, 17.29], [0.929, 4.94, 23.724], [3.739, 1.442, 23.676], [8.989, 4.941, 23.674], [1.26, 6.691, 21.913], [9.329, 10.492, 16.279], [9.039, 3.19, 21.715], [6.182, 8.438, 23.721], [5.217, 1.145, 19.653], [6.51, 3.189, 21.913], [8.208, 7.178, 13.591], [5.036, 10.188, 23.303], [9.628, 2.107, 16.663], [5.246, 8.435, 20.042], [6.181, 1.439, 23.724], [5.652, 0.009, 17.274], [1.26, 3.19, 21.914], [1.26, 10.191, 21.913], [7.623, 4.939, 22.198], [7.903, 1.785, 20.084], [2.372, 1.441, 22.202], [2.026, 7.816, 18.045], [0.396, 9.21, 17.827], [7.622, 8.44, 22.198], [7.044, 0.556, 18.851], [4.828, 4.654, 19.914], [2.55, 1.3, 20.162], [3.788, 10.191, 21.718], [5.036, 6.689, 23.302], [6.509, 6.689, 21.911], [3.788, 6.692, 21.717], [1.508, 6.343, 16.862], [5.336, 5.933, 17.598], [0.931, 8.44, 23.726], [5.519, 6.268, 14.744], [10.206, 1.709, 18.684], [4.633, 6.563, 19.471], [2.722, 6.46, 19.292], [3.021, 0.317, 17.902], [0.931, 1.439, 23.726], [4.998, 4.773, 11.759], [6.181, 4.938, 23.724], [3.931, 1.274, 15.589], [0.729, 3.484, 16.25], [6.362, 3.677, 15.478], [9.076, 3.574, 19.559], [2.43, 3.15, 18.462], [3.656, 9.076, 8.364], [6.789, 0.893, 14.575], [9.958, 8.26, 15.339], [8.004, 7.045, 11.303], [6.376, 7.866, 14.343], [2.593, 6.8, 14.792], [0.931, 4.257, 14.022], [1.121, 1.053, 16.509], [7.248, 8.273, 15.883], [4.876, 8.947, 14.653], [5.105, 4.857, 16.136], [9.044, 2.376, 14.709], [8.877, 3.781, 17.576], [0.556, 9.9, 15.658], [0.041, 4.642, 19.268], [7.815, 4.749, 20.057], [2.901, 0.718, 11.651]]}, "structure_after_r2SCAN": {"cell_angstrom": [10.5, 10.5, 29.0], "elements": "O Si O Si O O O O O O Si O Si O O O O Si O Si O O O Si O O Si O O O O Si Si Si O O Si O Si O O O O O O O Si Si Si O Si O Si Si O Si O O O O Si O Si Si O O O O O O Si O O Hf O O Hf Hf Hf Hf O Hf O O Hf O Hf Hf Hf Hf O Hf O O O Hf O O Hf Hf O O O O O O O O O O O Hf Hf O O O O O Hf O Hf Hf O Hf Hf O O O Hf O O O O O O O Hf O O O O O O O O Nb O Na O O Na Nb Na Na O O O Nb O O Nb O O O", "tags": "01110011101001001010010001100110000011100011000111010000011110111111101121121222211212222111122112211222212212121121222121121112222112111112121111111111111111111111", "positions_angstrom": [[3.092, 1.121, 7.64], [0.64, 8.198, 11.692], [5.53, 5.669, 9.424], [6.098, 9.518, 10.968], [2.183, 6.984, 5.849], [3.866, 6.94, 7.89], [1.755, 2.185, 9.636], [0.093, 7.074, 10.574], [6.6, 0.545, 10.952], [9.058, 6.115, 8.558], [2.952, 9.868, 10.894], [5.565, 9.463, 7.482], [1.804, 0.98, 8.606], [2.639, 5.717, 12.95], [3.583, 2.873, 5.826], [0.832, 9.074, 6.488], [8.623, 2.319, 10.43], [8.568, 6.41, 7.048], [2.13, 10.106, 9.443], [7.041, 9.083, 8.044], [3.903, 4.361, 8.123], [10.285, 4.467, 9.658], [1.005, 6.893, 8.161], [4.42, 4.039, 6.609], [9.868, 6.897, 6.159], [2.461, 9.379, 15.879], [8.145, 1.893, 13.778], [9.535, 0.22, 5.48], [8.294, 2.97, 8.109], [0.554, 1.772, 11.893], [4.487, 9.486, 10.502], [8.001, 0.454, 6.012], [0.483, 0.132, 6.214], [3.167, 1.306, 6.035], [6.786, 10.088, 5.274], [8.024, 4.979, 6.425], [3.352, 4.976, 11.801], [7.282, 2.662, 12.574], [7.136, 2.045, 11.108], [7.524, 7.674, 7.29], [7.779, 2.079, 5.834], [0.487, 0.898, 7.661], [6.887, 8.864, 9.622], [10.017, 6.023, 15.075], [7.997, 10.326, 7.542], [5.934, 3.531, 6.816], [3.774, 6.914, 6.245], [8.774, 3.696, 9.597], [1.998, 2.107, 11.262], [2.23, 8.565, 11.501], [7.532, 3.424, 6.758], [2.735, 3.444, 11.683], [3.947, 5.738, 8.996], [5.308, 9.598, 5.885], [4.627, 8.132, 5.534], [0.841, 7.464, 6.637], [4.285, 0.281, 5.468], [8.865, 0.681, 12.89], [6.376, 8.657, 12.247], [10.36, 9.615, 11.406], [10.378, 0.386, 12.485], [4.343, 5.45, 5.781], [0.0, 6.107, 9.294], [6.05, 4.545, 10.51], [7.707, 4.773, 10.375], [0.339, 7.53, 13.093], [6.021, 2.938, 10.253], [2.986, 5.698, 10.261], [0.846, 10.384, 13.652], [1.712, 0.873, 5.403], [9.783, 7.433, 14.387], [3.699, 4.778, 15.749], [4.145, 4.045, 21.55], [6.24, 2.372, 16.187], [4.182, 9.018, 17.794], [9.346, 9.292, 23.505], [1.394, 0.836, 19.238], [10.643, 4.04, 23.133], [2.731, 9.293, 22.032], [5.395, 4.041, 23.134], [6.866, 11.041, 21.742], [2.75, 3.133, 16.635], [5.518, 3.796, 17.566], [9.395, 7.54, 21.547], [9.077, 9.08, 17.321], [9.346, 2.294, 23.504], [10.642, 7.54, 23.132], [10.644, 11.04, 23.134], [7.98, 2.291, 22.029], [4.364, 10.769, 19.424], [2.575, 9.644, 19.832], [4.596, 3.784, 19.463], [9.435, 7.249, 17.698], [9.395, 11.04, 21.547], [4.097, 9.294, 23.508], [10.624, 5.765, 17.122], [8.345, 9.91, 18.938], [4.096, 5.798, 23.509], [2.73, 5.794, 22.033], [4.208, 10.435, 16.286], [7.911, 1.967, 17.272], [1.287, 5.791, 23.555], [4.096, 2.294, 23.507], [9.346, 5.793, 23.505], [1.618, 7.543, 21.744], [9.644, 10.931, 16.235], [9.396, 4.041, 21.546], [6.539, 9.29, 23.553], [5.546, 1.958, 19.702], [6.868, 4.04, 21.744], [8.324, 7.675, 13.718], [5.394, 11.04, 23.134], [9.86, 2.537, 16.568], [5.671, 9.371, 19.854], [6.538, 2.291, 23.555], [5.698, 0.654, 17.522], [1.617, 4.041, 21.745], [1.617, 11.043, 21.745], [7.981, 5.791, 22.029], [8.271, 2.502, 19.89], [2.73, 2.292, 22.033], [2.309, 8.335, 18.018], [0.666, 9.69, 17.854], [7.98, 9.292, 22.03], [7.294, 1.066, 18.939], [5.364, 5.527, 19.864], [2.83, 2.022, 20.0], [4.145, 11.042, 21.549], [5.394, 7.54, 23.133], [6.866, 7.541, 21.742], [4.146, 7.544, 21.549], [1.726, 6.872, 16.837], [5.6, 6.632, 17.507], [1.288, 9.291, 23.557], [5.686, 6.798, 14.766], [10.707, 2.103, 18.361], [5.01, 7.393, 19.389], [3.102, 7.018, 19.233], [2.912, 0.937, 17.801], [1.288, 2.29, 23.557], [5.022, 4.848, 11.738], [6.538, 5.79, 23.555], [4.26, 1.915, 15.693], [0.931, 3.976, 16.249], [6.607, 4.151, 15.312], [9.235, 4.29, 19.443], [2.99, 3.963, 18.341], [3.697, 9.047, 8.438], [7.026, 1.25, 14.703], [10.186, 8.64, 15.383], [7.912, 7.018, 11.652], [6.551, 8.384, 14.495], [2.837, 6.937, 14.797], [0.669, 4.423, 13.957], [1.39, 1.62, 15.711], [7.433, 8.789, 16.035], [5.103, 9.566, 14.703], [5.424, 5.32, 16.222], [9.277, 2.756, 14.52], [9.074, 4.23, 17.475], [0.837, 10.352, 15.588], [0.328, 5.163, 19.111], [8.133, 5.606, 19.88], [2.937, 0.802, 11.604]]}, "run_times": ["melt and quench of 2 cells with the learned potential PET-MAD, 64 runs (164 atoms): 2,143 to 8,063 s each on 4 vCPUs (AMD EPYC, Intel Xeon).", "r²SCAN relaxation, 127 runs (164 atoms): 98 to 1,112 s each on 16 vCPUs (AMD EPYC, Intel Xeon).", "HSE06 single point, 3 runs (164 atoms): 463 to 929 s each on 16 vCPUs (AMD EPYC, Intel Xeon)."]}